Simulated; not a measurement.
{"formula": "HfCoSb", "space_group": "F-43m", "property": "the elastic constants, and the bulk, shear and Young's moduli", "method": {"name": "small strains, starting from the crystal as relaxed in optB86b-vdW", "program": "VASP 6.6.1", "run_in": "optB86b-vdW", "as_run": ["VASP strained the relaxed crystal, in optB86b-vdW."], "in_general": "The cell is strained slightly along each independent direction, its atoms are relaxed, and the elastic constants are read from the stresses, in the ground state's own method and magnetic order. The moduli are Hill's means for a dense polycrystal at 0 K. They say how a perfect crystal gives at first, and nothing of when it yields or breaks. Our DFT code, VASP or ABINIT gives the forces and stresses, and our own scripts fit the constants to them. Outside our DFT code they also relax the atoms, and they correct VASP's stress for its cutoff."}, "notes": ["VASP strained the relaxed crystal, in optB86b-vdW."], "values": {"bulk_modulus_in_GPa": 150, "shear_modulus_in_GPa": 85, "Young's_modulus_in_GPa": 215}, "structure": {"cell": {"a": 6.025}, "sites": [["Hf", "4a", 0, 0, 0], ["Co", "4c", 0.25, 0.25, 0.25], ["Sb", "4b", 0.5, 0.5, 0.5]], "relaxed_in": "optB86b-vdW", "starting_structure": "a calculated one from the Open Quantum Materials Database"}, "notes_on_the_results": {"notes": ["Elastic constants in GPa (atoms relaxed under strains of about 1%): C₁₁ = 287, C₁₂ = 81.0, C₄₄ = 74.9.", "A polycrystal, by Hill's mean: bulk modulus 150 GPa, shear modulus 85.2 GPa, Young's modulus 215 GPa, Poisson's ratio 0.26."]}, "run_times": {"this_calculation": ["The learned potential PET-OMat, finite-difference Hessian to precondition DFT's relaxation, 2 runs (3 atoms): 10 s each on 4 vCPUs (AMD EPYC).", "VASP, optB86b-vdW relaxation in a fixed cell for the elastic constants, 2 runs (3 atoms, 7×7×7 k-mesh, 2 steps): 86 to 96 s each on 16 vCPUs.", "Together these used 50 vCPU-minutes."]}}